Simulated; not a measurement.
{"material": "amorphous SiO₂/largely crystalline HfO₂ with an oxide layer of 50% Ac and 50% Ge", "family": "dipole layers between amorphous silica and largely crystalline hafnia", "design": {"dopant": "Ge", "codopant": "Ac", "share": 50}, "added_cations_1e14_per_cm2": {"Ac": 3.63, "Ge": 3.63}, "method": "Learned potentials made this structure. NEP89 quenched the two films, and PET-MAD relaxed them, and then, with every mass set to 25 u, melted the middle of the stack at 5000 K, held it at 3200 K for 4.5 ps, cooled it to 1400 K in 9 ps and then to 100 K, and relaxed it. r²SCAN at 500 eV (PAW, Γ point, dipole correction) then relaxed it for up to 12 steps, towards 0.12 eV/Å. Atoms tagged 0 stayed where the potentials put them, and those tagged 2 moved as one body. The undoped stacks' and crystalline oxides' values were calculated beforehand in the DFT code, with the same PAW files. A threshold shift is the vacuum step of a blank, which is the same stack with a layer of HfO₂, less this stack's.", "check_against_measurements": "This method missed its check: for six elements, differences between mean shifts were 0.32 V off, where 0.25 was allowed and predicting no change gives 0.44. That supports a large change's direction, and not its size. The other quantities are unchecked. No measured shift was compared for Ac. No measured shift was compared for Ge.", "limits": "There is no silicon channel, gate metal or fixed charge, and the layer was put at the interface by hand. The potentials have no explicit long-range electrostatics. PET-MAD's energies favour large dipoles more than r²SCAN's do, so it probably exaggerates differences between layers. The slab's free faces can set its gap. The melt's height is fixed by an assumed volume for each oxide, which the added thickness mostly repeats.", "note": "This is one small glass. Its step scatters from glass to glass by 0.6 to 1.2 V, depending on the layer, so only the mean of many is a prediction. A state's shares are as the DFT code divides it among the atoms, and another division would give other shares.", "zero_of_the_shifts": "The blank only adds HfO₂ to HfO₂, which should shift nothing, yet its vacuum step lies 0.26 ± 0.05 V from that of the stack with no layer, for an unknown cause. So the zero of these shifts is unsure by about that much, and those from the blank were mostly more negative than the measured ones.", "threshold_shift_of_all_cells_V": {"mean": -0.442, "standard_error": 0.082, "cells": 124, "mean_from_the_stack_with_no_layer": -0.177}, "r2SCAN": {"vacuum_step_hafnia_less_silica_eV": -2.21, "slab_gap_eV": 2.581, "highest_filled_state_shares": {"O": 0.94, "Si": 0.05, "Hf": 0.0, "Ac": 0.01, "Ge": 0.0}, "lowest_empty_state_shares": {"O": 0.44, "Si": 0.01, "Hf": 0.51, "Ac": 0.01, "Ge": 0.03}, "threshold_shift_V": 0.782, "largest_force_left_eV_per_angstrom": 0.231, "dopants": {"Ac": {"effective_coordination_number": 4.66, "oxygen_bond_angstrom": 2.469, "share_of_its_oxygens_on_Si": 0.57, "share_of_its_oxygens_on_Hf": 0.29}, "Ge": {"effective_coordination_number": 3.95, "oxygen_bond_angstrom": 1.757, "share_of_its_oxygens_on_Si": 0.36, "share_of_its_oxygens_on_Hf": 0.36}}, "Si_O_Si_bridges": 41, "oxygens_on_one_Si": 14, "O_O_bonds": 0}, "structure_from_the_learned_potentials": {"cell_angstrom": [10.5, 10.5, 29.0], "elements": "O Si Si Si O O O Si O O O Si Si O Si O Si Si Si O Si O O Si O O O Si Si O O O O O Si O O Si O O Si O O O O Si O O Si O O O O Si O Si O O O Si Si O O Si O O O O O O O O O O O O O O O Hf O O O Hf O O O Hf O O Hf O Hf O O O O Hf O O O Hf O O Hf O O Hf Hf Hf O O O Hf O Hf O O O O O Hf Hf Hf Hf O O O Hf Hf O O Hf O O O Hf Hf Hf O Hf O O O O O Ac O O Ac O O O Ge O O Ge O O Ge Ge O Ac Ac O O", "tags": "0011110000011011100100011010011000111010011111001101010011111000110111101221211111121212122121112112222112212112212122121212211112221222112122211111111111111111111111", "positions_angstrom": [[3.377, 3.662, 5.682], [4.443, 4.417, 6.666], [7.019, 6.459, 8.837], [2.236, 9.761, 15.266], [6.533, 5.307, 13.887], [3.102, 9.319, 12.691], [4.053, 10.207, 8.13], [3.452, 9.07, 7.128], [10.32, 10.194, 5.495], [0.429, 7.787, 6.778], [9.6, 4.135, 6.993], [3.827, 10.012, 9.757], [6.081, 1.225, 10.152], [0.727, 4.237, 5.038], [9.692, 2.549, 13.364], [6.06, 2.668, 9.402], [0.87, 7.26, 11.108], [1.226, 7.245, 8.127], [0.24, 4.218, 8.112], [8.802, 5.109, 16.549], [5.361, 7.169, 6.61], [0.87, 9.965, 7.95], [9.397, 2.346, 5.004], [10.383, 8.235, 13.907], [0.319, 1.248, 9.982], [4.699, 8.564, 6.223], [7.006, 1.459, 11.476], [9.644, 3.925, 5.406], [10.428, 0.563, 8.625], [2.444, 7.093, 11.418], [9.143, 9.964, 8.984], [4.219, 6.012, 6.543], [7.773, 5.666, 7.638], [6.551, 6.678, 5.618], [3.271, 3.904, 12.146], [6.247, 5.314, 9.733], [10.27, 3.906, 9.603], [0.819, 9.331, 6.45], [3.16, 2.463, 12.801], [2.749, 7.837, 7.965], [1.814, 3.294, 5.884], [7.743, 7.667, 9.768], [3.579, 4.875, 13.492], [0.884, 9.387, 14.382], [9.846, 3.547, 12.105], [3.694, 8.13, 11.824], [6.019, 4.172, 6.273], [0.948, 5.666, 8.223], [7.922, 9.399, 9.799], [6.68, 10.388, 9.401], [9.992, 1.498, 7.372], [0.13, 8.165, 12.293], [1.41, 1.772, 5.474], [5.15, 4.016, 9.529], [2.364, 9.515, 5.999], [7.235, 5.285, 6.128], [4.481, 8.666, 10.446], [4.37, 4.079, 10.943], [0.643, 7.755, 9.587], [7.916, 0.462, 12.35], [0.272, 4.342, 11.079], [4.112, 3.984, 8.19], [5.928, 7.349, 8.138], [10.37, 1.303, 5.79], [10.457, 5.917, 11.296], [2.32, 10.033, 10.17], [1.483, 3.366, 7.482], [8.005, 9.546, 11.471], [4.548, 0.833, 10.454], [1.847, 4.187, 11.391], [4.877, 7.278, 12.544], [8.346, 4.826, 5.012], [5.01, 3.595, 15.547], [3.298, 5.246, 22.178], [10.297, 10.495, 22.175], [8.478, 1.259, 20.305], [6.797, 7.773, 21.988], [5.034, 6.503, 20.332], [5.212, 9.059, 20.042], [3.417, 7.902, 19.928], [6.722, 6.555, 18.361], [1.741, 4.056, 20.194], [3.382, 4.12, 18.135], [10.298, 3.772, 23.564], [3.538, 1.403, 18.132], [8.546, 2.478, 23.935], [4.798, 6.282, 15.972], [1.547, 1.109, 22.458], [1.568, 1.392, 20.35], [5.046, 7.731, 23.943], [3.298, 3.771, 23.56], [5.204, 9.08, 17.271], [5.049, 1.108, 22.458], [8.366, 2.938, 14.126], [1.442, 7.018, 20.059], [8.126, 10.341, 16.419], [3.296, 2.52, 21.974], [8.574, 0.337, 18.437], [5.048, 3.85, 20.036], [1.551, 4.918, 23.994], [3.297, 10.493, 22.172], [8.547, 6.364, 22.475], [1.547, 2.478, 23.928], [10.019, 7.131, 17.842], [1.776, 5.32, 18.579], [8.548, 10.175, 23.992], [10.298, 5.248, 22.182], [6.748, 7.799, 19.933], [10.296, 9.028, 23.57], [1.598, 0.481, 18.404], [8.593, 6.644, 20.266], [5.047, 2.477, 23.93], [10.29, 2.524, 21.976], [8.379, 5.265, 18.616], [5.048, 4.917, 23.993], [10.092, 8.014, 19.681], [10.288, 7.775, 21.989], [8.545, 7.732, 23.95], [1.199, 2.436, 18.128], [6.796, 2.521, 21.975], [3.23, 8.467, 15.382], [8.547, 1.111, 22.46], [6.776, 2.622, 19.867], [5.05, 6.36, 22.471], [6.799, 3.77, 23.563], [6.302, 8.35, 14.895], [10.44, 9.908, 19.0], [8.401, 3.852, 20.08], [4.879, 0.03, 18.668], [3.298, 9.026, 23.567], [6.799, 5.246, 22.18], [1.549, 10.174, 23.988], [10.367, 2.915, 19.728], [5.046, 10.173, 23.989], [1.545, 7.732, 23.942], [8.549, 4.919, 23.996], [5.039, 5.265, 18.592], [3.248, 2.733, 19.803], [6.798, 9.026, 23.569], [4.994, 1.325, 20.334], [1.548, 6.361, 22.472], [6.798, 10.493, 22.175], [3.295, 7.771, 21.986], [8.177, 9.031, 19.4], [6.613, 1.131, 18.323], [3.414, 6.642, 18.386], [7.37, 2.818, 16.081], [10.474, 6.868, 14.788], [8.781, 8.602, 14.066], [2.534, 2.803, 15.471], [1.546, 10.074, 16.692], [6.725, 4.014, 18.154], [10.323, 4.757, 18.835], [10.26, 6.076, 16.346], [9.168, 2.166, 18.001], [2.931, 9.609, 19.138], [4.831, 8.066, 15.909], [9.406, 1.017, 12.689], [1.269, 5.244, 16.588], [4.989, 5.077, 14.599], [7.596, 9.549, 14.995], [2.888, 0.624, 14.783], [7.059, 7.003, 12.459], [1.686, 0.635, 12.035], [0.524, 2.451, 14.23], [7.126, 0.215, 13.768]]}, "structure_after_r2SCAN": {"cell_angstrom": [10.5, 10.5, 29.0], "elements": "O Si Si Si O O O Si O O O Si Si O Si O Si Si Si O Si O O Si O O O Si Si O O O O O Si O O Si O O Si O O O O Si O O Si O O O O Si O Si O O O Si Si O O Si O O O O O O O O O O O O O O O Hf O O O Hf O O O Hf O O Hf O Hf O O O O Hf O O O Hf O O Hf O O Hf Hf Hf O O O Hf O Hf O O O O O Hf Hf Hf Hf O O O Hf Hf O O Hf O O O Hf Hf Hf O Hf O O O O O Ac O O Ac O O O Ge O O Ge O O Ge Ge O Ac Ac O O", "tags": "0011110000011011100100011010011000111010011111001101010011111000110111101221211111121212122121112112222112212112212122121212211112221222112122211111111111111111111111", "positions_angstrom": [[3.377, 3.662, 5.682], [4.443, 4.417, 6.666], [7.015, 6.45, 8.823], [2.034, 9.539, 15.145], [6.368, 4.985, 13.642], [3.19, 9.273, 12.697], [4.053, 10.207, 8.13], [3.452, 9.07, 7.128], [10.32, 10.194, 5.495], [0.429, 7.787, 6.778], [9.6, 4.135, 6.993], [3.826, 9.93, 9.75], [6.023, 1.2, 10.114], [0.727, 4.237, 5.038], [9.677, 2.452, 13.256], [6.032, 2.652, 9.383], [0.842, 7.188, 11.026], [1.226, 7.245, 8.127], [0.24, 4.218, 8.112], [8.573, 5.056, 16.275], [5.361, 7.169, 6.61], [0.87, 9.965, 7.95], [9.397, 2.346, 5.004], [10.256, 8.142, 13.712], [0.382, 1.262, 9.953], [4.699, 8.564, 6.223], [6.898, 1.436, 11.473], [9.644, 3.925, 5.406], [10.428, 0.563, 8.625], [2.407, 7.089, 11.354], [9.146, 9.983, 9.038], [4.219, 6.012, 6.543], [7.773, 5.666, 7.638], [6.551, 6.678, 5.618], [3.233, 3.731, 12.095], [6.239, 5.305, 9.733], [10.203, 3.84, 9.556], [0.819, 9.331, 6.45], [3.371, 2.321, 12.798], [2.749, 7.837, 7.965], [1.814, 3.294, 5.884], [7.759, 7.65, 9.728], [3.366, 4.806, 13.372], [0.751, 9.328, 14.114], [9.657, 3.529, 12.044], [3.681, 8.068, 11.795], [6.019, 4.172, 6.273], [0.948, 5.666, 8.223], [7.896, 9.384, 9.783], [6.666, 10.384, 9.36], [9.992, 1.498, 7.372], [-0.033, 8.059, 12.115], [1.41, 1.772, 5.474], [5.13, 4.001, 9.52], [2.364, 9.515, 5.999], [7.235, 5.285, 6.128], [4.541, 8.605, 10.449], [4.309, 4.068, 10.901], [0.571, 7.735, 9.541], [7.812, 0.409, 12.296], [0.23, 4.177, 11.043], [4.112, 3.984, 8.19], [5.928, 7.349, 8.138], [10.37, 1.303, 5.79], [10.588, 5.77, 11.236], [2.322, 9.838, 10.151], [1.483, 3.366, 7.482], [7.886, 9.495, 11.454], [4.5, 0.787, 10.424], [1.764, 3.78, 11.361], [4.76, 7.093, 12.523], [8.346, 4.826, 5.012], [4.788, 3.539, 15.448], [3.003, 4.949, 21.874], [10.002, 10.198, 21.871], [8.087, 0.922, 20.063], [6.501, 7.476, 21.684], [4.762, 6.206, 20.02], [4.965, 8.762, 19.719], [3.16, 7.64, 19.621], [6.465, 6.263, 18.053], [1.49, 3.821, 19.923], [3.094, 3.897, 17.831], [10.003, 3.475, 23.26], [3.298, 1.122, 17.828], [8.251, 2.181, 23.631], [4.681, 6.141, 15.744], [1.252, 0.811, 22.153], [1.278, 1.116, 20.066], [4.751, 7.433, 23.639], [3.003, 3.473, 23.256], [5.035, 8.902, 16.96], [4.754, 0.81, 22.154], [8.56, 2.827, 14.3], [1.206, 6.72, 19.832], [7.948, 10.033, 16.278], [3.001, 2.222, 21.67], [8.35, 0.02, 18.245], [4.774, 3.571, 19.67], [1.256, 4.621, 23.69], [3.002, 10.195, 21.868], [8.252, 6.067, 22.171], [1.251, 2.181, 23.624], [9.982, 6.918, 17.604], [1.49, 5.103, 18.308], [8.252, 9.878, 23.687], [10.003, 4.951, 21.878], [6.486, 7.484, 19.623], [10.001, 8.73, 23.266], [1.325, 0.198, 18.115], [8.315, 6.319, 19.967], [4.752, 2.18, 23.626], [9.995, 2.226, 21.672], [8.114, 4.961, 18.284], [4.753, 4.62, 23.689], [9.847, 7.729, 19.426], [9.993, 7.477, 21.685], [8.25, 7.434, 23.646], [1.111, 2.224, 17.907], [6.501, 2.224, 21.671], [2.989, 8.207, 15.196], [8.252, 0.814, 22.156], [6.494, 2.347, 19.559], [4.754, 6.062, 22.167], [6.504, 3.473, 23.259], [6.134, 8.189, 14.605], [10.212, 9.624, 18.848], [8.153, 3.518, 19.758], [4.64, -0.227, 18.384], [3.002, 8.729, 23.263], [6.504, 4.949, 21.876], [1.253, 9.876, 23.684], [10.148, 2.664, 19.451], [4.751, 9.876, 23.685], [1.25, 7.434, 23.638], [8.254, 4.622, 23.691], [4.782, 4.989, 18.212], [2.948, 2.47, 19.456], [6.502, 8.728, 23.265], [4.717, 1.048, 20.046], [1.252, 6.063, 22.168], [6.503, 10.196, 21.871], [3.0, 7.474, 21.682], [7.944, 8.688, 19.116], [6.377, 0.885, 18.025], [3.16, 6.405, 18.08], [6.91, 2.381, 15.703], [10.408, 6.769, 14.572], [8.647, 8.446, 13.904], [2.385, 2.721, 15.4], [1.194, 9.584, 16.532], [6.505, 3.701, 17.827], [10.061, 4.482, 18.546], [10.074, 5.916, 16.068], [9.164, 1.744, 17.834], [2.686, 9.376, 18.88], [4.641, 7.903, 15.591], [9.299, 0.96, 12.581], [1.028, 4.987, 16.316], [4.823, 4.954, 14.381], [7.436, 9.337, 14.815], [2.741, 0.436, 14.926], [6.949, 6.792, 12.291], [1.722, 0.596, 12.005], [0.642, 2.282, 13.838], [7.06, 0.201, 13.756]]}, "run_times": ["melt and quench of 2 cells with the learned potential PET-MAD, 64 runs (166 atoms): 2,563 to 6,130 s each on 4 vCPUs (AMD EPYC, Intel Xeon).", "r²SCAN relaxation, 128 runs (166 atoms): 280 to 3,673 s each on 16 vCPUs (AMD EPYC, Intel Xeon).", "HSE06 single point, 4 runs (166 atoms): 729 to 1,142 s each on 16 vCPUs (AMD EPYC)."]}